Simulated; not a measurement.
{"formula": "LuIr", "space_group": "Pm-3m", "property": "relaxed structure and ground state", "method": {"name": "r²SCAN", "program": "dft", "spin_orbit_shift_from": {"band gap": "r²SCAN+SOC", "formation energy": "r²SCAN+SOC"}, "in_general": "The crystal is relaxed with density functional theory in a plane-wave PAW code, using r²SCAN, a meta-GGA functional, with spin. DFT starts from a learned potential's guess (PET-MAD or PET-OMat) where that lies near the starting structure, and from the starting structure too where the guess goes far. A few collinear magnetic orders are tried wherever a moment survives, and the relaxation keeps the starting symmetry unless such an order lowers it. All this is at 0 K, for perfectly ordered crystals, without zero-point energy, spin–orbit coupling, a Hubbard U or long-range dispersion forces."}, "values": {"volume_Å3_per_atom": 18.55, "density_g_per_cm3": 16.43, "formation_energy_eV_per_atom": -1.013, "cohesive_energy_eV_per_atom": 6.74, "band_gap_eV": 0.0, "formation_energy_with_spin_orbit_eV_per_atom": -1.007, "band_gap_with_spin_orbit_eV": 0.0, "magnetic_order": "none"}, "structure": {"cell": {"a": 3.335}, "sites": [["Lu", "1a", 0, 0, 0], ["Ir", "1b", 0.5, 0.5, 0.5]], "relaxed_in": "r²SCAN", "starting_structure": "a measured one from the Crystallography Open Database", "before_relaxation": {"space_group": "Pm-3m", "cell": {"a": 3.332}, "sites": [["Lu", "1a", 0, 0, 0], ["Ir", "1b", 0.5, 0.5, 0.5]]}}, "measured": ["Measured at an unlisted temperature: a = 3.332 Å (Dwight et al., Acta Crystallographica 18, 835, 1965; COD 2310895). The relaxed volume is 0.3% larger."], "notes_on_the_results": {"notes": ["Relaxed LuIr: space group Pm-3m, 2 atoms in the primitive cell, 18.55 Å³ per atom, 16.43 g/cm³", "Neighbours: Lu has 8 Ir at 2.89 Å and 6 Lu at 3.34 Å. Ir has 8 Lu at 2.89 Å and 6 Ir at 3.34 Å.", "Formation energy: −1.013 eV per atom, from hcp Lu (space group P6_3/mmc, ferromagnetic in r²SCAN, unlike the real metal; the moments lower it by about 25 meV per atom) and fcc Ir (space group Fm-3m).", "Cohesive energy: 6.74 eV per atom, from free atoms. The elements' own are Lu 4.33, Ir 7.12. The calculated values leave out spin–orbit coupling, which lowers the cohesive energy of this crystal by 0.45 eV per atom, to 6.29. That estimate combines the change in its formation energy with those in the elements' own cohesive energies.", "Magnetism: no moments. Weak ones appear on a coarse mesh of k-points, but not on the finest.", "Band gap (r²SCAN): none, so it is a metal. The density of states at the Fermi level, averaged over about 0.1 eV, is 0.31 per eV per atom.", "In r²SCAN it is a metal with spin–orbit coupling and without it. The coupling lowers the density of states at the Fermi level by 0.03 per eV per atom, to 0.28.", "In r²SCAN the coupling raises the formation energy by 0.006 eV per atom, to −1.007."]}, "run_times": {"this_calculation": ["r²SCAN single point, 4 runs (2 atoms): from 1 s (1,458 k-points, light settings) to 13 s (1,458 k-points, spin-polarised, light settings) on 4 vCPUs (Intel Xeon), summing to 23 s.", "r²SCAN relaxation, 5 runs (2 atoms, 4 steps): from 22 s (5,488 k-points) to 2.9 min (5,488 k-points, spin-polarised) on 4 vCPUs, summing to 5.2 min.", "r²SCAN single point with band energies (2 atoms, 1,372 k-points, bands at 204 k-points): 4 s on 4 vCPUs (AMD EPYC).", "r²SCAN single point with density of states (2 atoms, 3,456 k-points): 7 s on 4 vCPUs (AMD EPYC).", "r²SCAN+SOC single point with density of states (2 atoms, 3,456 k-points): 27 s on 4 vCPUs (AMD EPYC).", "Together these used 25 vCPU-minutes."]}}